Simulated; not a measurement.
{"reaction": "ZrCl3(NHiPr) → ZrCl3 + NHiPr", "what": "Loss of NHiPr from trichloro(isopropylamido)zirconium as a radical, in the gas", "ligands": {"NHiPr": "isopropylamido"}, "about": "Each species is calculated as one uncharged molecule in vacuum, in its lowest form found, whatever its form in a real solid, liquid or vapour. Molecules are chosen to fill series, and some have never been made.", "series": ["Loss of NHiPr from MCl3(NHiPr) as a radical, in the gas", "Loss of X from ZrCl3X as a radical, in the gas"], "method": {"program": "The DFT code, in Gaussian basis sets, with all electrons and scalar relativity (X2C).", "structures": "Shapes, conformers and spins were searched with the learned potential OrbMol-v2. The lowest few of each spin were then relaxed in PBE0-D3(BJ), which also gave the harmonic vibrations. That used x2c-TZVPPall on C and H, and the energies' basis on other atoms.", "energies": "Single points on those structures, each with a search for lower electronic states, in x2c-TZVPPall (quadruple zeta from K on) with added diffuse functions, and with no counterpoise correction. Open shells are unrestricted, and so is a singlet where that lowers it. Each species has the spin that is lowest in ωB97M-V, which is the main method. ωB97M(2) is a double hybrid. Its second-order term can fail badly for a partly filled d shell, above all in the first row.", "CCSD(T)": "On restricted Hartree–Fock orbitals, in x2c-TZVPPall, plus MP2's change on going to x2c-QZVPPall with added diffuse functions. Hf to Hg instead have cc-pwCVTZ-PP and cc-pwCVQZ-PP, with core potentials. The valence is correlated, with any shells just under it, and the rest is frozen. It isn't extrapolated to a complete basis.", "thermal_terms": "An ideal gas at 1 bar, of rigid rotors with PBE0-D3(BJ)'s unscaled harmonic vibrations. The entropy of modes under about 100 cm⁻¹ is damped by Grimme's formula. Only one conformer counts, so entropies and free energies of floppy molecules are rough. All the methods share these terms, and the spin–orbit shift.", "charges_and_bond_orders": "Intrinsic charges and spin populations come from the DFT code's own form of intrinsic atomic orbitals, and bond orders are Wiberg–Mayer indices in similar orbitals.", "spin_orbit_coupling": "Its shift is that of self-consistent two-component PBE0, in a triple-zeta basis with spin–orbit core potentials on heavy atoms. A light degenerate radical has its first-order lowering instead, and a free F, Cl or Br atom has its hydride's shift plus that lowering (an atom's from the DFT code's built-in PBE atom)."}, "check_against_measurements": "This reaction counts as unchecked, as the check had too few cases like it. On 30 measured transition metals' bond enthalpies (nearly all to F, Cl or methyl, and none of them to Zr or Hf), ωB97M-V is off by a mean of 18 kJ/mol (4.8%), and passes the marks that were set beforehand.", "check_of_the_search": "Of 139 random reactions that were searched again, with 2.5 times the effort and other random starts, 0 of 263 species and 2 of 32 saddles came out over 4 kJ/mol lower. The largest fall in a barrier was 41 kJ/mol (13%). The reaction enthalpies moved by a mean of 0.1 kJ/mol (0.04%). That leaves out 1 whose repeat hadn't ended.", "products_less_reactants": {"enthalpy_at_298_K_kJ_per_mol": {"ωB97M-V": 399.6, "PBE0-D3(BJ)": 393.1, "r²SCAN-D4": 387.2, "ωB97M(2)": 406.8, "CCSD(T)": 407.0}, "agreement": "The 5 values agree on its sign. They span 20 kJ/mol, or 5% of ωB97M-V's.", "its_parts_kJ_per_mol": {"ωB97M-V electronic energy": 410.0, "spin–orbit shift": -0.1, "PBE0-D3(BJ) zero-point energy": -10.7, "heating to 298 K": 0.4}, "PBE0-D3(BJ)_entropy_at_298_K_J_per_mol_K": 186, "ωB97M-V_Gibbs_energy_at_1_bar_kJ_per_mol": {"298 K": 344, "500 K": 304, "700 K": 265}, "D3(BJ)_dispersion's_part_of_PBE0's_value_kJ_per_mol": 17.1}, "the_broken_bond_in_PBE0-D3(BJ)": {"ligand": "NHiPr", "distances_Å": {"Zr–N": 1.972}, "bond_order": 1.18, "relaxed_force_constant_N_per_m": 358, "ligand's_intrinsic_charge_e": -0.18, "ligand's_Bader_charge_e": -0.46, "electronic_energy_to_part_the_unrelaxed_fragments_kJ_per_mol": 427, "their_relaxation_afterwards_kJ_per_mol": {"the rest": -18, "the ligand": -6}}, "ceilings_on_the_rate": {"method": "A rough ceiling, as no path was searched: the equilibrium constant, times the rate at which the two products would rejoin if every collision of hard spheres 5 Å across did so, and at most kT/h. A barrier to rejoining, a change of spin or the need to line up makes the real rate lower, perhaps by powers of ten. It's the forward rate alone, in the high-pressure limit, so a small molecule at a reactor's pressure can be far slower, and a surface far faster. The rates aren't checked against measurements, and an error of 10 kJ/mol changes one 8-fold at 300 °C. The methods share their entropies, whose error can be tenfold too, and isn't in the spread.", "200 °C": {"log10_of_the_rate_per_s": {"ωB97M-V": -24.4, "PBE0-D3(BJ)": -23.7, "r²SCAN-D4": -23.0, "ωB97M(2)": -25.2, "CCSD(T)": -25.2}, "spread_across_methods_in_powers_of_ten": 2.2, "in_ωB97M-V": {"set_by": "the products' parting", "ΔH_kJ_per_mol": 398, "log10_of_the_prefactor_of_exp(−ΔH/RT)_per_s": 19.5}}, "300 °C": {"log10_of_the_rate_per_s": {"ωB97M-V": -16.7, "PBE0-D3(BJ)": -16.1, "r²SCAN-D4": -15.6, "ωB97M(2)": -17.3, "CCSD(T)": -17.4}, "spread_across_methods_in_powers_of_ten": 1.8, "in_ωB97M-V": {"set_by": "the products' parting", "ΔH_kJ_per_mol": 397, "log10_of_the_prefactor_of_exp(−ΔH/RT)_per_s": 19.5}}, "400 °C": {"log10_of_the_rate_per_s": {"ωB97M-V": -11.3, "PBE0-D3(BJ)": -10.8, "r²SCAN-D4": -10.3, "ωB97M(2)": -11.8, "CCSD(T)": -11.8}, "spread_across_methods_in_powers_of_ten": 1.5, "in_ωB97M-V": {"set_by": "the products' parting", "ΔH_kJ_per_mol": 395, "log10_of_the_prefactor_of_exp(−ΔH/RT)_per_s": 19.4}}}, "species": [{"species": "ZrCl3(NHiPr)", "name": "trichloro(isopropylamido)zirconium", "formula": "C3H8Cl3NZr", "spin": "singlet", "starts_relaxed": {"by the learned potential": 24, "by DFT, until clearly higher": 2}, "in_PBE0-D3(BJ)": {"bonds_to_the_centre": [{"ligand": "Cl", "count": 1, "distances_Å": {"Zr–Cl": 2.338}, "bond_order": 1.02, "relaxed_force_constant_N_per_m": 231, "ligand's_intrinsic_charge_e": -0.36}, {"ligand": "Cl", "count": 2, "distances_Å": {"Zr–Cl": 2.351}, "bond_order": 0.96, "relaxed_force_constant_N_per_m": 221, "ligand's_intrinsic_charge_e": -0.39}, {"ligand": "NHiPr", "count": 1, "distances_Å": {"Zr–N": 1.972}, "bond_order": 1.18, "relaxed_force_constant_N_per_m": 358, "ligand's_intrinsic_charge_e": -0.18}], "angles_degrees": {"Cl–Zr–Cl": [109, 113], "Cl–Zr–N": [106, 108]}, "centre's_charge_e": {"intrinsic": 1.31, "Bader": 2.38}, "dipole_moment_D": 3.53, "highest_filled_level_eV": -7.76, "orbital_gap_eV": 5.73, "zero_point_energy_kJ_per_mol": 297.8, "entropy_at_298_K_J_per_mol_K": 468, "strongest_harmonic_infrared_bands_[cm⁻¹,km/mol]": [[404, 97], [415, 96], [536, 88], [674, 61], [1085, 83]], "atoms_Å": "Zr 0.000 0.000 0.000; Cl -0.805 1.002 -1.953; Cl 0.342 1.523 1.758; Cl 1.969 -1.242 -0.328; C -1.072 -3.538 1.539; C -1.123 -2.049 1.843; C -2.143 -1.710 2.916; N -1.367 -1.276 0.627; H -0.313 -3.752 0.786; H -0.842 -4.110 2.440; H -2.039 -3.879 1.161; H -0.132 -1.750 2.217; H -1.931 -2.251 3.840; H -3.148 -1.989 2.586; H -2.137 -0.641 3.131; H -2.264 -1.484 0.203"}}, {"species": "ZrCl3", "name": "zirconium trichloride", "formula": "Cl3Zr", "spin": "doublet", "⟨S²⟩_in_ωB97M-V": 0.751, "starts_relaxed": {"by the learned potential": 16, "by DFT, until clearly higher": 5}, "in_PBE0-D3(BJ)": {"bonds_to_the_centre": [{"ligand": "Cl", "count": 3, "distances_Å": {"Zr–Cl": 2.327}, "bond_order": 1.03, "relaxed_force_constant_N_per_m": 235, "ligand's_intrinsic_charge_e": -0.36}], "angles_degrees": {"Cl–Zr–Cl": [120]}, "centre's_charge_e": {"intrinsic": 1.07, "Bader": 1.92}, "centre's_intrinsic_spin_population": 1.05, "dipole_moment_D": 0.0, "highest_filled_level_eV": -6.25, "orbital_gap_eV": 3.61, "zero_point_energy_kJ_per_mol": 8.6, "entropy_at_298_K_J_per_mol_K": 342, "strongest_harmonic_infrared_bands_[cm⁻¹,km/mol]": [[423, 245]], "atoms_Å": "Zr 0.000 0.000 0.000; Cl 0.529 -2.262 0.126; Cl -2.108 0.664 -0.728; Cl 1.581 1.598 0.600"}}, {"species": "NHiPr", "name": "isopropylaminyl radical", "formula": "C3H8N", "smiles": "CC(C)[NH]", "spin": "doublet", "⟨S²⟩_in_ωB97M-V": 0.754}], "run_times": ["search over shapes, conformers and spins, with the learned potential OrbMol-v2, 3 runs (4 to 16 atoms): 11 to 90 s each on 4 vCPUs (AMD EPYC).", "PBE0-D3(BJ) relaxations and vibrations, in the DFT code (16 atoms): 353 s on 8 vCPUs (AMD EPYC).", "single points in four functionals, with PBE0's charges and bond orders, in the DFT code (16 atoms): 140 s on 8 vCPUs (AMD EPYC).", "PBE0-D3(BJ) relaxations and vibrations, in the DFT code, 2 runs (4 to 12 atoms): 43 to 356 s each on 4 vCPUs (AMD EPYC).", "single points in four functionals, with PBE0's charges and bond orders, in the DFT code, 2 runs (4 to 12 atoms): 59 to 61 s each on 4 vCPUs (AMD EPYC).", "PBE0 single points without and with spin–orbit coupling, in the DFT code (16 atoms): 21 s on 8 vCPUs (AMD EPYC).", "CCSD(T) in a triple-zeta basis, and MP2 in a quadruple-zeta one, in the DFT code (16 atoms): 448 s on 16 vCPUs (AMD EPYC).", "PBE0 single points without and with spin–orbit coupling, in the DFT code, 2 runs (4 to 12 atoms): 27 to 42 s each on 4 vCPUs (AMD EPYC).", "CCSD(T) in a triple-zeta basis, and MP2 in a quadruple-zeta one, in the DFT code, 2 runs (4 to 12 atoms): 82 to 126 s each on 8 vCPUs (AMD EPYC).", "PBE0-D3(BJ) single points of the two unrelaxed fragments, in the DFT code (4 atoms): 12 s on 4 vCPUs (AMD EPYC)."]}